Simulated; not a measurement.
{"formula": "CuFe(PO4)2", "space_group": "P2_1/m", "property": "relaxed structure and formation energy", "method": {"name": "r²SCAN+U (U = 2.5 eV on Fe)", "program": "dft", "known_error": "On oxides and halides with a U in our tests, it missed measured formation enthalpies by 0.03 eV per atom and volumes by 1% on average. Its competing phases and elements may have used one too. Put on one zero, their energies agreed within 0.13 meV per atom in nine of ten, but about one magnetic run in fifty ended in another state."}, "notes": ["The hull is built from a list of measured and predicted phases of these elements, in the same method. Most of those were relaxed by a learned potential and then loosely by DFT, which in a few left the potential's cell as it was.", "The energies of the metals with a U, and of O₂, F₂ and Cl₂, each have a shift that is fitted to measured formation enthalpies.", "A label such as P1 counts that element's sites, in the structure's order.", "The formation energy is relative to fcc Cu, Fe's fitted energy, black P (measured enthalpies usually start from red P or else from white P, which lies higher) and O₂'s fitted energy.", "Our list of phases has no other structure of this formula, so none was compared.", "r²SCAN binds monovalent Cu in oxides too weakly against divalent Cu and the metal, by about 0.1 eV for each Cu atom in our test against measurement. So it makes Cu₂O unstable against CuO and Cu, though the real one is stable.", "Its gap is called direct or indirect in the zone of the magnetic cell, which is twice as large as the crystal's primitive cell and folds its bands.", "In our tests on oxides, the gap in r²SCAN with a U missed measured ones by 0.5 eV on average, and was about as often too wide as too narrow.", "r²SCAN+U can choose the wrong magnetic order, or give one to a crystal that really has none."], "caution": "Some of these results are doubtful; see the notes after them.", "values": {"formation_energy_eV_per_atom": -1.92, "energy_above_hull_meV_per_atom": 56, "band_gap_eV": 0.28, "gap_is_direct": false, "least_direct_gap_eV": 0.29, "density_g_per_cm3": 3.56, "volume_Å3_per_atom": 12.02, "magnetic_order": "antiferromagnetic", "kind_of_order_is_decided_in_this_method": true, "net_moment_μB_per_formula_unit": 0.0, "dimensions_of_bonding": 3, "is_polar": false, "nearest_neighbours_Å": {"P–O": 1.5, "Cu–O": 1.8, "Fe–O": 1.93}, "neighbours": {"Cu": "4 O (1 at 1.80, 1 at 1.82 and 2 at 1.85 Å) [CuO₄, with angles of 90, 94, 154 and 164°]", "Fe": "6 O at 1.93 to 2.21 Å [FeO₆ octahedron, uneven bonds, angles 62 to 120°]", "P1 and P2": "4 O at 1.50 to 1.57 Å", "O1, O3 and O6": "1 P at 1.50 to 1.53 Å and 1 Fe at 1.93 to 2.00 Å (P–O–Fe 127 to 142°)", "O2 and O4": "1 P at 1.53 to 1.56 Å and 1 Cu at 1.80 to 1.82 Å (P–O–Cu 122 to 131°)", "O5": "1 P at 1.57 Å, 1 Cu at 1.85 Å (P–O–Cu 129°) and 1 Fe at 2.21 Å"}, "shortest_distances_of_other_pairs_Å": {"Cu–Fe": 3.65}, "lowest_mixture_of_other_formulas": [{"formula": "CuFe2(P2O7)2", "space_group": "P2_1/c", "share_of_atoms": 0.438, "formation_energy_eV_per_atom": -2.172, "structure_is_from": "the Materials Project"}, {"formula": "Cu3Fe4(PO4)6", "space_group": "P-1", "share_of_atoms": 0.385, "formation_energy_eV_per_atom": -2.043, "structure_is_from": "OQMD"}, {"formula": "Cu3(PO4)2", "space_group": "P-1", "share_of_atoms": 0.135, "formation_energy_eV_per_atom": -1.758, "structure_is_from": "the Materials Project"}, {"formula": "O2", "share_of_atoms": 0.042}], "energy_above_that_mixture_meV_per_atom": 56}, "structure": {"cell": {"a": 4.924, "b": 5.884, "c": 10.008, "beta": 95.68}, "sites": [["Cu", "2e", 0.1483, 0.25, 0.1927], ["Fe", "2e", 0.4436, 0.25, 0.7064], ["P", "2e", 0.6164, 0.25, 0.3997], ["P", "2e", 0.9499, 0.25, 0.893], ["O", "2e", 0.2462, 0.25, 0.8715], ["O", "2e", 0.3001, 0.25, 0.3636], ["O", "2e", 0.6516, 0.25, 0.5523], ["O", "2e", 0.9059, 0.25, 0.0426], ["O", "4f", 0.2264, 0.5557, 0.1797], ["O", "4f", 0.2609, 0.5377, 0.6601]], "relaxed_in": "r²SCAN+U (U = 2.5 eV on Fe)", "before_relaxation": {"source": "a calculated one from the Materials Project", "space_group": "P2_1/m", "cell": {"a": 5.049, "b": 5.967, "c": 10.004, "beta": 93.64}, "sites": [["Cu", "2e", 0.1324, 0.25, 0.1962], ["Fe", "2e", 0.4591, 0.25, 0.7174], ["P", "2e", 0.5969, 0.25, 0.3957], ["P", "2e", 0.9416, 0.25, 0.8982], ["O", "2e", 0.2351, 0.25, 0.8761], ["O", "2e", 0.2864, 0.25, 0.3673], ["O", "2e", 0.6432, 0.25, 0.5491], ["O", "2e", 0.8899, 0.25, 0.0488], ["O", "4f", 0.2287, 0.556, 0.1735], ["O", "4f", 0.2841, 0.5395, 0.6683]]}}, "notes_on_the_results": {"notes": ["DFT reaches this structure both by itself and after a learned potential has taken the relaxation's first steps. No distortion of lower symmetry was looked for, except any that an order of spins or orbitals brings, so the crystal may be unstable against one.", "Occupations of the d shells' natural orbitals, out of 1 for each spin, with U = 2.5 eV on Fe: Fe, majority 1.00, 0.99 × 4 and minority 0.24, 0.19, 0.12, 0.10, 0.07.", "The electrons with a U may settle in several states, and this is the lowest that a search found in this cell."]}, "run_times": {"relaxation_and_ground_state": ["The learned potential PET-OMat, first guess at the structure, which DFT may not use (24 atoms): 10 s on 4 vCPUs (AMD EPYC).", "r²SCAN+U single point, 3 runs (24 atoms, 36 k-points, spin-polarised): 23 to 31 s each on 4 vCPUs (AMD EPYC), summing to 83 s.", "r²SCAN+U single point, 22 runs (spin-polarised): from 8 s (24 atoms, 36 k-points) to 59 s (48 atoms, 72 k-points) on 16 vCPUs (AMD EPYC), summing to 8.2 min.", "r²SCAN+U search for the lowest filling of the orbitals, 2 runs (24 atoms, 12 k-points, spin-polarised, light settings): 51 to 61 s each on 4 vCPUs (AMD EPYC).", "r²SCAN+U search for the lowest filling of the orbitals (48 atoms, 9 k-points, spin-polarised, light settings): 16 s on 16 vCPUs (AMD EPYC).", "r²SCAN+U relaxation, 2 runs (24 atoms, spin-polarised, 7 steps): 30 s (48 k-points) and 50 s (140 k-points) on 16 vCPUs (AMD EPYC).", "r²SCAN+U single point (24 atoms, 72 k-points, light settings): 48 s on 4 vCPUs (AMD EPYC).", "r²SCAN+U single point with band energies, 3 runs (48 atoms, 72 k-points, spin-polarised): from 52 s (bands at 15 k-points) to 2.0 min (bands at 144 k-points) on 16 vCPUs (AMD EPYC), summing to 4.4 min.", "Together these used 4.1 vCPU-hours."]}}